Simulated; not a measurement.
{"formula": "Ti3Ni4P4", "space_group": "Pm", "property": "Bader charges", "method": {"name": "r²SCAN, with Bader's analysis of the density", "program": "our DFT code", "known_error": "In our tests on over 100 crystals, our DFT code's and VASP's mean charges of an element differed by 0.01 e in the median, and by about 0.3 e at most, in perchlorates, where our DFT code's match a calculation with all the electrons."}, "notes": ["Sites are numbered by element in the order of the structure's list, and are given only where an element's atoms differ by 0.05 e or more.", "A Bader charge is not an oxidation state: in a salt it's usually smaller, and in an alloy it also counts how the atoms share the space.", "Our own script averages the atoms' charges, and gives any maximum of the density on a bond between two like atoms of a non-metal or metalloid to those atoms.", "Electrons between the atoms, as in an electride, count as an atom's unless the density has a maximum there."], "values": {"mean_charges_e": {"Ti": 1.49, "Ni": -0.1, "P": -1.02}, "charges_of_unlike_sites_e": {"Ni1": -0.09, "Ni2": -0.04, "Ni3": -0.12, "Ni4": -0.15, "P1": -0.92, "P2": -0.83, "P3": -1.06, "P4": -1.26}, "mean_basin_volumes_Å3": {"Ti": 9.4, "Ni": 11.6, "P": 17.4}}, "structure": {"cell": {"a": 5.988, "b": 3.542, "c": 6.785, "beta": 90.17}, "sites": [["Ti", "1a", 0, 0, 0], ["Ti", "1a", 0.4955, 0, 0.85], ["Ti", "1b", 0.5505, 0.5, 0.4887], ["Ni", "1a", 0.3922, 0, 0.2319], ["Ni", "1a", 0.8859, 0, 0.6092], ["Ni", "1b", 0.1685, 0.5, 0.7271], ["Ni", "1b", 0.6647, 0.5, 0.1121], ["P", "1a", 0.2579, 0, 0.5403], ["P", "1a", 0.7781, 0, 0.2955], ["P", "1b", 0.2845, 0.5, 0.0544], ["P", "1b", 0.7908, 0.5, 0.7966]], "relaxed_in": "r²SCAN", "starting_structure": "a calculated one from the Open Quantum Materials Database"}, "ground_state": {"method": "r²SCAN", "program": "our DFT code", "energy_above_hull_meV_per_atom": 0, "magnetic_order": "none"}, "run_times": {"this_property": ["Our DFT code, r²SCAN single point with Bader charges (11 atoms, 600 k-points): 31 s on 16 vCPUs (AMD EPYC)."]}}